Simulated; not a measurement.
{"material": "amorphous SiO₂/largely crystalline HfO₂ with an oxide layer of 75% U and 25% Al", "family": "dipole layers between amorphous silica and largely crystalline hafnia", "design": {"dopant": "U", "codopant": "Al", "share": 25}, "added_cations_1e14_per_cm2": {"Al": 1.81, "U": 5.44}, "method": "Learned potentials made this structure. NEP89 quenched the two films, and PET-MAD relaxed them, and then, with every mass set to 25 u, melted the middle of the stack at 5000 K, held it at 3200 K for 4.5 ps, cooled it to 1400 K in 9 ps and then to 100 K, and relaxed it. r²SCAN at 500 eV (PAW, Γ point, dipole correction) then relaxed it for up to 12 steps, towards 0.12 eV/Å. Atoms tagged 0 stayed where the potentials put them, and those tagged 2 moved as one body. The undoped stacks' and crystalline oxides' values were calculated beforehand in the DFT code, with the same PAW files. A threshold shift is the vacuum step of a blank, which is the same stack with a layer of HfO₂, less this stack's.", "check_against_measurements": "This method missed its check: for six elements, differences between mean shifts were 0.32 V off, where 0.25 was allowed and predicting no change gives 0.44. That supports a large change's direction, and not its size. The other quantities are unchecked. Measured with Al alone, in other stacks: +40 mV for each 10¹⁴/cm² (Suarez-Segovia et al., IEEE Electron Device Letters), and +0.12 V for 0.56 nm of its oxide (Zheng et al., IEEE Transactions on Electron Devices, 2022). No measured shift was compared for U.", "limits": "There is no silicon channel, gate metal or fixed charge, and the layer was put at the interface by hand. The potentials have no explicit long-range electrostatics. PET-MAD's energies favour large dipoles more than r²SCAN's do, so it probably exaggerates differences between layers. The slab's free faces can set its gap. The melt's height is fixed by an assumed volume for each oxide, which the added thickness mostly repeats.", "note": "This is one small glass. Its step scatters from glass to glass by 0.6 to 1.2 V, depending on the layer, so only the mean of many is a prediction. A state's shares are as the DFT code divides it among the atoms, and another division would give other shares.", "zero_of_the_shifts": "The blank only adds HfO₂ to HfO₂, which should shift nothing, yet its vacuum step lies 0.26 ± 0.05 V from that of the stack with no layer, for an unknown cause. So the zero of these shifts is unsure by about that much, and those from the blank were mostly more negative than the measured ones. This layer's mean shift is negative from the blank and positive from the stack with no layer, so the calculation doesn't show which way it moves a threshold.", "threshold_shift_of_all_cells_V": {"mean": -0.113, "standard_error": 0.063, "cells": 118, "mean_from_the_stack_with_no_layer": 0.161}, "r2SCAN": {"vacuum_step_hafnia_less_silica_eV": -0.239, "slab_gap_eV": 0.925, "highest_filled_state_shares": {"O": 0.96, "Si": 0.0, "Hf": 0.04, "U": 0.0, "Al": 0.0}, "lowest_empty_state_shares": {"O": 0.09, "Si": 0.0, "Hf": 0.0, "U": 0.9, "Al": 0.0}, "threshold_shift_V": -0.931, "largest_force_left_eV_per_angstrom": 2.4, "dopants": {"Al": {"effective_coordination_number": 4.4, "oxygen_bond_angstrom": 1.838, "share_of_its_oxygens_on_Si": 0.0, "share_of_its_oxygens_on_Hf": 0.75}, "U": {"effective_coordination_number": 4.61, "oxygen_bond_angstrom": 2.023, "share_of_its_oxygens_on_Si": 0.16, "share_of_its_oxygens_on_Hf": 0.48}}, "Si_O_Si_bridges": 45, "oxygens_on_one_Si": 6, "O_O_bonds": 0}, "structure_from_the_learned_potentials": {"cell_angstrom": [10.5, 10.5, 30.0], "elements": "O O O O O Si Si O O O O O O O Si O O Si O O O Si Si Si Si O O Si O O O Si O Si O O O O O O O Si O O O Si O Si O O Si Si O O Si O Si O O Si Si O O O Si O Si O O Si O Si Hf Hf Hf Hf Hf O O O O Hf O O Hf O Hf Hf Hf O O O O Hf O Hf O O O O O O O O O O O O O O O Hf Hf O Hf O Hf O O O Hf O Hf O O O O Hf O Hf O Hf Hf Hf O O O O O O O O O Hf U Al O O U U O U O Al O O O O O O O O O U O O O O U O O O O", "tags": "11101111001111100001111010001011000001101101100001000001001011000110000121212121212221212211122211122221221121121221221211112211111121221221221111111111111111111111111111111", "positions_angstrom": [[3.013, 7.774, 13.23], [2.356, 7.924, 10.636], [2.332, 4.526, 9.903], [6.349, 4.383, 5.745], [7.031, 8.917, 9.364], [3.138, 7.034, 11.788], [1.882, 4.186, 11.403], [4.678, 7.162, 11.296], [3.03, 7.819, 6.097], [0.044, 4.913, 8.476], [10.332, 0.236, 10.024], [6.032, 3.708, 17.675], [3.53, 0.564, 12.366], [5.969, 5.046, 11.519], [3.535, 7.69, 14.828], [4.617, 9.996, 6.266], [5.6, 1.878, 5.751], [1.66, 4.864, 8.532], [2.139, 3.711, 7.5], [1.715, 2.474, 14.306], [7.375, 7.398, 11.428], [6.523, 3.518, 11.51], [2.481, 9.05, 9.433], [7.954, 4.515, 6.009], [6.089, 6.516, 10.871], [3.749, 8.804, 8.446], [10.024, 2.492, 7.431], [2.183, 3.877, 5.879], [6.496, 2.919, 9.998], [4.959, 3.397, 7.825], [0.59, 10.237, 12.601], [9.502, 3.247, 11.406], [3.728, 3.622, 5.449], [8.817, 10.15, 6.145], [9.662, 0.844, 5.414], [1.021, 2.878, 5.283], [1.15, 9.013, 8.444], [5.851, 2.65, 12.662], [6.308, 6.446, 9.26], [2.187, 6.271, 7.937], [9.267, 3.072, 9.821], [3.105, 1.299, 10.978], [5.723, 0.973, 8.224], [9.481, 8.334, 9.808], [2.541, 0.056, 10.075], [6.803, 7.678, 8.296], [1.872, 5.429, 5.47], [10.202, 9.527, 8.928], [5.679, 7.827, 7.127], [5.02, 8.339, 14.827], [5.149, 3.364, 6.197], [10.038, 2.383, 5.803], [9.385, 9.998, 7.647], [8.171, 4.303, 7.625], [5.798, 0.552, 6.642], [4.153, 2.038, 10.025], [9.48, 3.697, 8.373], [8.848, 3.365, 5.263], [10.203, 7.766, 16.175], [4.233, 8.568, 6.932], [8.083, 8.632, 10.612], [9.648, 1.773, 12.062], [7.244, 10.468, 6.262], [8.555, 5.945, 5.493], [9.135, 7.288, 6.212], [2.214, 2.579, 11.542], [5.346, 2.344, 9.001], [8.223, 7.359, 7.571], [0.26, 7.228, 6.39], [1.817, 6.752, 6.425], [8.934, 8.699, 5.411], [9.886, 0.239, 11.59], [0.892, 1.378, 24.301], [4.76, 4.904, 20.572], [3.486, 3.128, 23.216], [9.493, 8.282, 20.315], [8.734, 6.628, 23.192], [6.206, 3.424, 20.632], [2.37, 4.877, 22.92], [9.69, 6.67, 18.616], [7.615, 4.879, 22.908], [6.728, 8.129, 15.839], [4.857, 3.132, 24.689], [7.299, 10.122, 24.726], [6.151, 1.376, 24.312], [9.066, 10.136, 21.056], [3.487, 6.63, 23.213], [9.72, 1.436, 20.435], [8.732, 10.128, 23.192], [2.043, 3.126, 24.737], [3.528, 3.545, 17.522], [1.043, 1.77, 19.89], [6.015, 5.051, 15.043], [6.151, 4.878, 24.309], [10.101, 3.128, 24.668], [0.896, 4.875, 24.303], [9.598, 4.118, 14.016], [7.932, 6.804, 14.684], [7.542, 8.424, 19.367], [4.896, 1.384, 22.73], [4.897, 8.378, 22.729], [7.3, 6.628, 24.724], [2.042, 6.628, 24.729], [4.252, 5.869, 18.7], [7.616, 8.377, 22.905], [10.143, 1.381, 22.711], [8.888, 3.085, 21.142], [9.295, 1.807, 16.241], [10.144, 8.382, 22.713], [0.902, 5.012, 15.866], [3.548, 3.216, 20.706], [6.153, 8.375, 24.308], [7.902, 2.934, 17.431], [7.299, 3.129, 24.726], [0.895, 8.379, 24.3], [8.84, 6.52, 21.089], [3.484, 10.131, 23.212], [4.855, 10.131, 24.684], [3.661, 0.067, 20.949], [2.041, 10.128, 24.733], [4.726, 5.143, 16.791], [3.496, 6.396, 21.135], [5.117, 1.524, 20.631], [3.727, 0.402, 14.958], [10.102, 6.629, 24.667], [4.856, 6.63, 24.689], [6.363, 6.065, 20.203], [5.734, 7.61, 18.884], [5.862, 9.095, 17.518], [2.415, 6.962, 19.542], [7.415, 2.843, 15.01], [7.554, 10.17, 18.192], [8.733, 3.129, 23.193], [7.936, 4.778, 20.504], [2.368, 1.38, 22.918], [10.144, 4.876, 22.715], [3.576, 6.268, 15.578], [2.371, 8.382, 22.919], [4.894, 4.883, 22.73], [0.969, 8.095, 20.158], [10.1, 10.134, 24.666], [7.615, 1.377, 22.914], [2.357, 8.697, 15.396], [2.157, 3.152, 19.007], [0.715, 9.045, 17.061], [4.895, 2.286, 17.417], [2.586, 5.496, 12.111], [0.273, 4.23, 11.632], [0.268, 2.664, 15.491], [5.848, 1.455, 14.588], [6.408, 1.29, 17.012], [0.058, 5.616, 17.388], [6.775, 0.11, 13.876], [3.376, 10.176, 19.262], [0.723, 3.131, 17.495], [4.033, 1.325, 18.708], [3.861, 8.462, 19.207], [0.819, 0.318, 15.438], [4.751, 2.661, 15.526], [1.669, 7.156, 17.634], [8.634, 4.253, 18.79], [8.868, 4.494, 16.385], [8.576, 1.502, 18.74], [7.836, 4.814, 14.454], [1.55, 5.04, 19.24], [8.037, 9.487, 16.319], [8.089, 3.859, 11.938], [6.373, 0.401, 19.78], [2.189, 0.046, 13.952], [9.734, 9.517, 18.493], [1.989, 10.096, 18.081], [6.198, 6.611, 17.151], [8.504, 9.841, 11.633]]}, "structure_after_r2SCAN": {"cell_angstrom": [10.5, 10.5, 30.0], "elements": "O O O O O Si Si O O O O O O O Si O O Si O O O Si Si Si Si O O Si O O O Si O Si O O O O O O O Si O O O Si O Si O O Si Si O O Si O Si O O Si Si O O O Si O Si O O Si O Si Hf Hf Hf Hf Hf O O O O Hf O O Hf O Hf Hf Hf O O O O Hf O Hf O O O O O O O O O O O O O O O Hf Hf O Hf O Hf O O O Hf O Hf O O O O Hf O Hf O Hf Hf Hf O O O O O O O O O Hf U Al O O U U O U O Al O O O O O O O O O U O O O O U O O O O", "tags": "11101111001111100001111010001011000001101101100001000001001011000110000121212121212221212211122211122221221121121221221211112211111121221221221111111111111111111111111111111", "positions_angstrom": [[2.958, 7.804, 13.077], [2.276, 7.817, 10.543], [2.314, 4.516, 9.905], [6.349, 4.383, 5.745], [7.012, 8.921, 9.356], [3.079, 6.999, 11.72], [1.845, 4.157, 11.398], [4.608, 7.15, 11.169], [3.03, 7.819, 6.097], [0.044, 4.913, 8.476], [10.309, 0.256, 10.0], [5.705, 4.472, 17.568], [3.539, 0.736, 12.475], [5.984, 5.118, 11.608], [3.268, 8.189, 14.63], [4.617, 9.996, 6.266], [5.6, 1.878, 5.751], [1.66, 4.864, 8.532], [2.139, 3.711, 7.5], [1.595, 2.72, 14.081], [7.317, 7.445, 11.435], [6.523, 3.577, 11.499], [2.475, 9.012, 9.438], [7.954, 4.515, 6.009], [6.053, 6.546, 10.84], [3.749, 8.804, 8.446], [10.024, 2.492, 7.431], [2.183, 3.877, 5.879], [6.443, 2.988, 9.995], [4.959, 3.397, 7.825], [0.587, 10.369, 12.55], [9.456, 3.277, 11.39], [3.728, 3.622, 5.449], [8.817, 10.15, 6.145], [9.662, 0.844, 5.414], [1.021, 2.878, 5.283], [1.15, 9.013, 8.444], [5.791, 2.688, 12.596], [6.342, 6.42, 9.247], [2.187, 6.271, 7.937], [9.242, 3.07, 9.809], [3.104, 1.275, 10.997], [5.723, 0.973, 8.224], [9.464, 8.345, 9.817], [2.588, -0.028, 10.161], [6.803, 7.678, 8.296], [1.872, 5.429, 5.47], [10.202, 9.527, 8.928], [5.679, 7.827, 7.127], [4.756, 8.822, 14.766], [5.149, 3.364, 6.197], [10.038, 2.383, 5.803], [9.385, 9.998, 7.647], [8.171, 4.303, 7.625], [5.798, 0.552, 6.642], [4.126, 2.016, 10.009], [9.48, 3.697, 8.373], [8.848, 3.365, 5.263], [9.882, 8.387, 15.789], [4.233, 8.568, 6.932], [8.068, 8.664, 10.61], [9.541, 1.807, 12.045], [7.244, 10.468, 6.262], [8.555, 5.945, 5.493], [9.135, 7.288, 6.212], [2.118, 2.533, 11.451], [5.328, 2.34, 9.004], [8.223, 7.359, 7.571], [0.26, 7.228, 6.39], [1.817, 6.752, 6.425], [8.934, 8.699, 5.411], [9.864, 0.283, 11.574], [0.369, 2.197, 24.15], [4.362, 5.744, 20.447], [2.964, 3.947, 23.066], [9.106, 9.115, 20.334], [8.212, 7.447, 23.042], [5.784, 4.254, 20.486], [1.848, 5.696, 22.77], [9.111, 7.954, 18.263], [7.092, 5.698, 22.758], [6.493, 9.057, 15.711], [4.335, 3.951, 24.539], [6.777, 10.941, 24.576], [5.629, 2.195, 24.162], [8.528, 10.983, 20.966], [2.965, 7.449, 23.063], [9.347, 2.242, 20.38], [8.21, 10.947, 23.041], [1.521, 3.944, 24.587], [3.262, 4.41, 17.356], [0.606, 2.697, 19.713], [5.573, 5.778, 14.909], [5.629, 5.697, 24.159], [9.579, 3.946, 24.517], [0.374, 5.694, 24.152], [9.503, 4.401, 14.066], [7.536, 7.458, 14.544], [7.106, 9.296, 19.363], [4.374, 2.203, 22.58], [4.374, 9.197, 22.579], [6.778, 7.447, 24.573], [1.52, 7.447, 24.579], [3.876, 6.737, 18.571], [7.094, 9.196, 22.755], [9.621, 2.2, 22.561], [8.433, 3.894, 20.984], [8.882, 2.707, 16.223], [9.622, 9.201, 22.562], [0.453, 5.557, 16.099], [3.136, 4.049, 20.463], [5.631, 9.194, 24.157], [7.586, 3.79, 17.348], [6.777, 3.948, 24.575], [0.373, 9.198, 24.15], [8.402, 7.326, 20.919], [2.962, 10.95, 23.062], [4.333, 10.95, 24.534], [3.115, 0.906, 20.697], [1.519, 10.948, 24.583], [4.444, 5.981, 16.7], [3.001, 7.193, 20.956], [4.584, 2.339, 20.494], [3.547, 1.0, 15.148], [9.58, 7.448, 24.517], [4.333, 7.448, 24.539], [5.965, 6.881, 20.01], [5.368, 8.461, 18.727], [5.68, 9.969, 17.321], [2.037, 7.796, 19.291], [7.036, 3.677, 14.722], [7.22, 11.04, 18.312], [8.21, 3.948, 23.042], [7.549, 5.584, 20.351], [1.846, 2.199, 22.767], [9.622, 5.695, 22.564], [3.121, 6.943, 15.63], [1.848, 9.201, 22.769], [4.372, 5.702, 22.579], [0.535, 8.728, 20.102], [9.577, 10.953, 24.516], [7.093, 2.196, 22.764], [2.089, 9.3, 14.951], [1.819, 3.942, 18.776], [-0.168, 9.871, 16.937], [4.522, 3.094, 17.257], [2.578, 5.452, 12.103], [0.238, 4.24, 11.64], [0.023, 3.324, 15.322], [5.515, 1.949, 14.634], [6.066, 2.092, 16.829], [-0.507, 6.609, 17.29], [6.47, 0.365, 14.465], [2.81, 10.999, 18.99], [0.95, 3.072, 17.024], [3.567, 2.124, 18.465], [3.457, 9.316, 18.943], [0.326, 0.901, 15.272], [4.457, 3.34, 15.3], [1.061, 8.119, 17.506], [8.466, 5.225, 18.613], [8.28, 5.465, 16.198], [8.098, 2.436, 18.748], [7.407, 5.551, 14.317], [1.052, 5.817, 18.829], [8.138, 10.109, 16.538], [8.073, 3.926, 11.917], [5.884, 1.24, 19.662], [1.958, 0.722, 14.007], [9.378, 10.618, 18.698], [1.41, 10.757, 17.842], [5.906, 7.484, 17.022], [8.472, 9.876, 11.626]]}, "run_times": ["melt and quench of 2 cells with the learned potential PET-MAD, 64 runs (173 atoms): 2,999 to 6,741 s each on 4 vCPUs (AMD EPYC, Intel Xeon).", "r²SCAN relaxation, 126 runs (173 atoms): 633 to 6,068 s each on 16 vCPUs (AMD EPYC, Intel Xeon).", "HSE06 single point, 4 runs (173 atoms): 687 to 966 s each on 16 vCPUs (AMD EPYC, Intel Xeon)."]}